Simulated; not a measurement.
{"formula": "Li4Sc3USe8", "space_group": "R-3m", "property": "orbital make-up of the electronic states", "method": {"name": "r²SCAN, with Löwdin's projections of the states", "program": "our DFT code", "known_error": "In our tests on 61 crystals, our DFT code and VASP agreed within 0.05 eV on a centre and 1 point on a share nine times in ten, but another choice of orbitals often changes a share by 10 to 60% of itself, and typically moves a centre by 0.1 eV, or by 0.3 for an early metal's d and 0.7 for a metal's p."}, "notes": ["Our DFT code projects the states on free atoms' orbitals, made orthogonal by Löwdin's method, and our own script averages over energy, so counts and shares are approximate.", "A shell's centre is the mean energy of the middle 80% of its filled states, over all its element's atoms, and its marks are the means around their 10% and 90% points. Its count includes its share of the bonds, so a formally empty shell has one too.", "Energies are from the Fermi level, and states are counted down to −12 eV, or −17 for Sc 3d, U 6d and Se 4p. A shell may have gaps between its marks, so its centre is a mean and needn't be a level. Weight in a distant band can pull a mark far out, and the centre too.", "In reality the 5f states of U are much changed by spin–orbit coupling and by correlation, which are left out, so their figures are only a rough guide.", "Densities of states are of both spins, and are converged to about 5%, except beside narrow peaks and in dips. Those at the Fermi level are averaged over about 0.1 eV, so beside a steep edge they take in its tail.", "The rest of the states lies in shells that aren't named, such as most elements' outer s, or in no orbital, as between the atoms. Most metals' empty p shells aren't projected on, so their neighbours' counts and shares take in part of that weight.", "The d shells of Sc and U are wide enough to take in part of the neighbours' states, so their weight in the filled states and at the Fermi level can be too high.", "These states are calculated without spin–orbit coupling, which would split Se 4p.", "The remaining notes are on the crystal's structure and ground state.", "A partly filled 5f shell has several states in r²SCAN, and a calculation can end in one that is up to 0.1 eV per atom above the lowest, with another gap and another ranking of the magnetic orders.", "The ground state's moments on uranium are the spins alone, without the orbital moments that spin–orbit coupling brings. The real moments on uranium, and their order, may be quite different, or they may vanish.", "r²SCAN puts the filled 5f levels of uranium too high and the empty ones too low, which can close a gap, and then makes its magnetic order unreliable.", "r²SCAN can give a metal moments that are too large, or that the real one lacks, and can choose the wrong order."], "caution": "The crystal's structure or ground state is in some doubt; see the notes after the results.", "structure": {"cell": {"a": 7.87, "c": 19.321}, "sites": [["Li", "3a", 0, 0, 0], ["Li", "9e", 0.5, 0, 0], ["Sc", "9d", 0.5, 0, 0.5], ["U", "3b", 0, 0, 0.5], ["Se", "6c", 0, 0, 0.2462], ["Se", "18h", 0.1593, 0.8407, 0.0841]], "relaxed_in": "r²SCAN", "starting_structure": "a calculated one from the Alexandria database"}, "values": {"filled_shells": {"Sc 3d": {"electrons_per_atom": 1.6, "centre_eV": null, "lower_mark_eV": null, "upper_mark_eV": -1.9}, "U 6d": {"electrons_per_atom": 2.3, "centre_eV": null, "lower_mark_eV": null, "upper_mark_eV": -2.9}, "U 5f": {"electrons_per_atom": 3.1, "centre_eV": -0.82, "lower_mark_eV": -3.0, "upper_mark_eV": -0.2}, "Se 4p": {"electrons_per_atom": 4.8, "centre_eV": -3.74, "lower_mark_eV": -5.2, "upper_mark_eV": -2.5}}, "states_at_the_fermi_level_per_eV_per_atom": 0.087, "mean_states_per_eV_per_atom_in_ranges_from_the_fermi_level": {"−1.5 to 0 eV": 0.12, "−0.3 to 0 eV": 0.18, "0 to 0.3 eV": 0.14, "0 to 1.5 eV": 0.72}, "shares_at_the_fermi_level_percent": {"U 5f": 38, "Sc 3d": 36, "Se 4p": 13, "U 6d": 9, "the rest": 4}, "states_at_the_fermi_level_per_eV_per_atom_of_its_element": {"Sc 3d": 0.17, "U 6d": 0.12, "U 5f": 0.54, "Se 4p": 0.023}}, "ground_state": {"method": "r²SCAN", "program": "our DFT code", "energy_above_hull_meV_per_atom": 23, "magnetic_order": "ferromagnetic", "kind_of_order_is_decided_in_this_method": false}, "notes_on_the_results": {"notes": ["Part of Sc 3d lies far down, among the s bands, which pull its lower mark down to −9.2 eV, and can pull its centre too, which comes out at −3.79 eV, so neither is given as a value.", "Part of U 6d lies far down, among the s bands, which pull its lower mark down to −13.9 eV, and can pull its centre too, which comes out at −5.47 eV, so neither is given as a value.", "Within 1.5 eV of the Fermi level the density of states, per eV and atom and averaged over about 0.1 eV, is highest (1.34) at +1.30 eV. Unaveraged, it is under 0.002, as in a gap or a very light band, from about −1.82 to −0.67 eV.", "The remaining notes are on the crystal's structure and ground state.", "The magnetic order is undecided, since the lowest states are too close to rank with confidence.", "The ground state's bands, in r²SCAN, touch or overlap only slightly, and that functional can close a real gap."]}, "run_times": {"this_property": ["Our DFT code, r²SCAN single point with density of states (16 atoms, 6×6×6 k-mesh, 10×10×10 k-mesh for the density of states, spin-polarised): 77 s on 16 vCPUs (Intel Xeon)."]}}